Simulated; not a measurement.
{"formula": "NdMo2SbO9", "space_group": "C2/c", "property": "Bader charges", "method": {"name": "r²SCAN, with Bader's analysis of the density", "program": "our DFT code", "known_error": "In our tests on ten compounds of lanthanides with 4f in the core, our DFT code's charge on the lanthanide was 0.03 to 0.08 e higher than VASP's, and no other element's differed by more."}, "notes": ["Sites are numbered by element in the order of the structure's list, and are given only where an element's atoms differ by 0.05 e or more.", "A Bader charge is not an oxidation state: in a salt it's usually smaller, and in an alloy it also counts how the atoms share the space.", "Our own script averages the atoms' charges, and gives any maximum of the density on a bond between two like atoms of a non-metal or metalloid to those atoms.", "The values leave out spin–orbit coupling.", "The remaining notes are on the crystal's structure and ground state.", "Nd is calculated as trivalent, with its 4f electrons held in the core, so their moment and levels are left out. Its PAW file is pslibrary's, regenerated with an added f projector that was set by agreement with VASP.", "The gap in r²SCAN is usually too narrow, but the 4f levels that are left out, above all Pr's and Tb's, can really lie inside a wide gap, and make the real one narrower still.", "The ground state's values with spin–orbit coupling are our DFT code's without it, plus the changes that VASP finds in r²SCAN, since our DFT code can't add it with our PAW files that hold 4f electrons in the core."], "structure": {"cell": {"a": 13.111, "b": 14.446, "c": 10.925, "beta": 123.66}, "sites": [["Nd", "4e", 0, 0.1242, 0.25], ["Nd", "4e", 0, 0.674, 0.25], ["Mo", "8f", 0.1547, 0.1055, 0.0279], ["Mo", "8f", 0.2476, 0.1872, 0.6975], ["Sb", "8f", 0.1344, 0.4856, 0.537], ["O", "8f", 0.0182, 0.4433, 0.5994], ["O", "8f", 0.079, 0.0172, 0.9008], ["O", "8f", 0.0861, 0.2114, 0.9417], ["O", "8f", 0.1229, 0.2618, 0.28], ["O", "8f", 0.1413, 0.0863, 0.178], ["O", "8f", 0.1419, 0.1615, 0.5125], ["O", "8f", 0.1807, 0.2658, 0.7557], ["O", "8f", 0.1899, 0.4084, 0.9267], ["O", "8f", 0.206, 0.4199, 0.1966]], "relaxed_in": "r²SCAN", "starting_structure": "a calculated one from the Materials Project"}, "values": {"mean_charges_e": {"Nd": 2.37, "Mo": 2.75, "Sb": 2.02, "O": -1.1}, "charges_of_unlike_sites_e": {"O1": -1.3, "O2": -1.01, "O3": -1.07, "O4": -1.01, "O5": -1.07, "O6": -1.03, "O7": -1.06, "O8": -1.16, "O9": -1.17}, "mean_basin_volumes_Å3": {"Nd": 16.1, "Mo": 11.1, "Sb": 23.0, "O": 16.8}}, "ground_state": {"method": "r²SCAN", "program": "our DFT code", "energy_above_hull_meV_per_atom": 0, "magnetic_order_without_4f_moments": "none"}, "run_times": {"this_property": ["Our DFT code, r²SCAN single point with Bader charges (52 atoms, 48 k-points): 38 s on 16 vCPUs (AMD EPYC)."]}}